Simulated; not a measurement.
{"material": "I4/mcm Ir₃Si(001) on Pm-3n Nb₃Au(100)", "family": "joints between two conductors", "design": {"substrate": "Nb3Au", "film": "Ir3Si", "fit": 1}, "method": "One abrupt interface between two stoichiometric slabs in vacuum, at 0 K, with the film strained to the substrate. Indices are on the axes of each space group's standard setting. Each crystal was relaxed beforehand in r²SCAN+rVV10 in VASP. The learned potential PET-MAD ranked its faces and endings, and with D3 chose the arrangement, and but for magnetic metals and some other magnets set the film's thinning and inner displacements and each slab's far face, which DFT holds as they are. r²SCAN+rVV10 in our DFT code (PAW, 480 eV, dipole correction) relaxed up to 6 Å on each side of the interface, and the same atoms of each slab alone, for up to three pairs of endings. The values are those of the pair with the highest work of separation less the cost of its two cuts, which is the potential's less what the bare slabs gain in DFT.", "check_against_measurements": {"summary": "The works were compared with published values for 30 pairs. The 6 pairs of solid elements, whose values rest on estimated surface energies, were 0.27 J/m² off (root mean square), but the 24 of a metal on a carbide, nitride or boride, mostly measured as liquid drops and then raised by 28% (the median by which the solid metals' calculated surface energies exceed their liquids' measured surface tensions), were 1.3 J/m² too high on average, and their differences hardly beat predicting none (1.15 against 1.26 J/m²). The work functions of 41 faces, nearly all of elements, were 0.31 eV off, and 0.11 eV too low on average. Works between other compounds, and the distance, are unchecked. About a fifth of the library was added after this comparison: most of its magnets, ordered alloys and semimetals, every crystal of over 24 atoms, and those with Pr, Nd or a noble gas.", "properties": {"work of separation": {"bar": "missed, with an error in a change of 1.18 J/m², against a bar of 0.45 and 1.44 for predicting no change", "least_change_taken_as_resolved": "1.45 J/m²"}, "contact potential": {"bar": "missed, with an error in a change of 0.41 eV, against a bar of 0.30 and 0.82 for predicting no change", "least_change_taken_as_resolved": "0.45 eV"}}}, "warnings": ["Nothing tests how far the two crystals would react in time, or whether this interface could be grown. Other faces, endings or oxygen contents can give very different values."], "substrate": {"formula": "Nb3Au", "space_group": "Pm-3n", "lattice_lengths_A": [5.203, 5.203, 5.203], "face": "(100)", "cells_in_the_ending": 1, "outer_planes_before_relaxing": "Nb₂Au, Nb at 1.3 Å, Nb₂Au at 2.6 Å", "on_the_relaxed_bare_face": "each element's outermost atom lies at a depth of 0.0 Å for Au and 0.1 Å for Nb", "bare_work_function_eV": 4.55}, "film": {"formula": "Ir3Si", "space_group": "I4/mcm", "lattice_lengths_A": [5.228, 5.228, 7.962], "face": "(001)", "cells_in_the_ending": 1, "outer_planes_before_relaxing": "Ir₄, Ir₂Si₂ at 2.0 Å", "on_the_relaxed_bare_face": "each element's outermost atom lies at a depth of 0.0 Å for Ir and 2.0 Å for Si", "note": "The lattice lengths are the unstrained crystal's, and the bare levels the strained film's.", "bare_work_function_eV": 5.35}, "fit": "1 cell of Ir₃Si(001) on 1 of Nb₃Au(100), with [010] along [010], in 27.1 Å² and 44 atoms; the film is strained by −0.5% and −0.5% in the plane and +0.4% along its normal", "values": {"work_of_separation_J_per_m2": 5.6, "shortest_distance_across_A": 2.56, "contact_potential_eV": 0.8}, "standard_errors": {"work_of_separation_J_per_m2": 0.07, "contact_potential_eV": 0.34, "shortest_distance_across_A": 0.06}, "definitions": {"work_of_separation_J_per_m2": "The energy to part the interface into two relaxed slabs, with the film still strained.", "shortest_distance_across_A": "The shortest distance between an atom of the substrate and one of the film.", "contact_potential_eV": "The film's work function less the substrate's, on the bare faces that join.", "standard_errors": "Rough allowances for tied endings, a field in a slab, charge in r²SCAN's bands or a semimetal's gap on the k-mesh. They aren't statistical, and leave out the method's own error."}, "search": ["the learned potential PET-MAD, with D3's dispersion, relaxed 32 placings of 4 pairs of endings, and has a work of separation of 5.57 J/m² for this one", "Nb₃Au ends, before relaxing and in one cell of its face, in Nb₂Au, Nb at 1.3 Å, Nb₂Au at 2.6 Å", "Ir₃Si ends, before relaxing and in one cell of its face, in Ir₄, Ir₂Si₂ at 2.0 Å"], "other_endings": ["in the same DFT with Nb₃Au ending in Nb, Nb₂Au at 1.3 Å, Nb at 2.6 Å, which ranks 0.16 J/m² behind: contact potential +1.48 eV and work of separation 5.45 J/m², with a bare work function of 3.87 eV for Nb₃Au and Ir–Nb nearest across (its joined cell's furthest atom, of Ir, moved 0.44 Å)", "in the same DFT with Ir₃Si ending in Ir₂Si₂, Ir₄ at 2.0 Å, which ranks 0.84 J/m² behind: contact potential +0.30 eV and work of separation 4.75 J/m², with a bare work function of 4.85 eV for Ir₃Si and Si–Au nearest across (its joined cell's furthest atom, of Si, moved 0.32 Å)", "another pair of endings ties with the first, in this ranking or in the potential's alone, so its values could have come first"], "bonding": "shortest distance across 2.56 Å (Ir–Nb, the film's atom first); contacts within 1.17 times their covalent radii and 0.7 Å of both atoms' shortest: Ir–Nb 29.5 per nm² at 2.56–2.96 Å, Ir–Au 11.1 per nm² at 2.65–3.19 Å", "structure": {"cell_A": [[5.203, 0.0, 0.0], [0.0, 5.203, 0.0], [0.0, 0.0, 38.4]], "symbols": "Nb Nb Nb Au Nb Nb Nb Au Nb Nb Nb Au Nb Nb Nb Au Nb Nb Nb Au Ir Ir Si Si Ir Ir Ir Ir Ir Ir Si Si Ir Ir Ir Ir Ir Ir Si Si Ir Ir Ir Ir", "substrate_atoms": 20, "positions_from_the_learned_potential_A": [[5.19, 2.58, 7.43], [2.6, 1.33, 8.65], [2.61, 3.86, 8.64], [0.01, 5.18, 8.46], [0.0, 2.59, 9.85], [1.3, 5.2, 11.13], [3.9, 5.2, 11.13], [2.6, 2.59, 11.19], [0.0, 2.6, 12.46], [2.6, 1.3, 13.77], [2.6, 3.9, 13.77], [0.0, 0.0, 13.77], [5.2, 2.6, 15.14], [1.29, 5.17, 16.33], [3.89, 5.16, 16.31], [2.6, 2.58, 16.34], [5.2, 2.72, 17.86], [2.64, 1.25, 18.77], [2.53, 3.82, 18.93], [5.19, 0.15, 18.83], [2.55, 3.52, 30.94], [5.14, 0.91, 30.94], [5.16, 3.51, 30.97], [2.54, 0.91, 30.97], [1.57, 1.89, 28.95], [3.52, 5.14, 28.94], [4.17, 2.54, 28.95], [0.92, 4.49, 28.95], [5.15, 0.91, 26.97], [2.55, 3.51, 26.97], [2.54, 0.92, 26.97], [5.15, 3.51, 26.96], [4.18, 4.49, 24.97], [0.92, 2.55, 24.99], [1.57, 5.13, 24.96], [3.51, 1.87, 24.98], [2.59, 3.45, 22.97], [5.15, 0.99, 23.0], [5.02, 3.42, 22.98], [2.43, 0.95, 22.97], [1.49, 1.92, 20.93], [3.49, 5.18, 21.07], [4.14, 2.55, 20.71], [0.86, 4.45, 21.15]], "relaxed_positions_A": [[5.19, 2.58, 7.43], [2.6, 1.33, 8.65], [2.61, 3.86, 8.64], [0.01, 5.18, 8.46], [0.0, 2.59, 9.85], [1.3, 5.2, 11.13], [3.9, 5.2, 11.13], [2.6, 2.59, 11.19], [0.0, 2.6, 12.46], [2.6, 1.3, 13.77], [2.6, 3.9, 13.77], [0.0, 0.0, 13.77], [5.17, 2.6, 15.11], [1.27, 5.2, 16.33], [3.86, 5.16, 16.31], [2.56, 2.6, 16.35], [5.19, 2.63, 17.82], [2.6, 1.2, 18.83], [2.52, 3.77, 18.97], [5.16, 0.06, 18.84], [2.58, 3.61, 31.01], [5.16, 1.0, 31.01], [5.18, 3.6, 31.04], [2.57, 1.0, 31.04], [1.59, 1.98, 29.02], [3.54, 5.23, 29.01], [4.19, 2.63, 29.02], [0.94, 4.58, 29.02], [5.18, 1.0, 27.04], [2.57, 3.6, 27.04], [2.57, 1.01, 27.03], [5.17, 3.6, 27.03], [4.23, 4.58, 25.04], [0.94, 2.65, 25.04], [1.61, 5.25, 25.04], [3.55, 1.97, 25.05], [2.59, 3.61, 23.07], [5.19, 1.05, 23.04], [5.01, 3.46, 23.01], [2.59, 0.97, 23.07], [1.65, 1.96, 21.08], [3.58, 5.17, 21.1], [4.3, 2.54, 20.65], [0.93, 4.49, 21.18]], "largest_force_eV_per_A": 0.035}, "run_times": ["structure search with the learned potential PET-MAD and D3 (44 atoms): 130 s on 16 vCPUs (AMD EPYC).", "r²SCAN+rVV10 relaxation of a slab in our DFT code, 7 runs (20 to 44 atoms): 49 to 257 s each on 16 vCPUs (AMD EPYC, Intel Xeon).", "r²SCAN+rVV10 single point of a slab in our DFT code, 7 runs (20 to 44 atoms): 28 to 123 s each on 16 vCPUs (Intel Xeon)."]}